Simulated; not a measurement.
{"formula": "AsN4S4F5", "space_group": "P2_1/m", "property": "orbital make-up of the electronic states", "method": {"name": "r²SCAN+rVV10, with Löwdin's projections of the states", "program": "our DFT code", "known_error": "In our tests on 61 crystals, our DFT code and VASP agreed within 0.05 eV on a centre and 1 point on a share nine times in ten, but another choice of orbitals often changes a share by 10 to 60% of itself, and typically moves a centre by 0.1 eV, or by 0.3 for an early metal's d and 0.7 for a metal's p."}, "notes": ["Our DFT code projects the states on free atoms' orbitals, made orthogonal by Löwdin's method, and our own script averages over energy, so counts and shares are approximate.", "A shell's centre is the mean energy of the middle 80% of its filled states, over all its element's atoms, and its marks are the means around their 10% and 90% points. Its count includes its share of the bonds, so a formally empty shell has one too.", "What a shell has below the lowest energy that is counted, as in the 2s bands of N, O and F, is left out, so its count can be short.", "Energies are from the valence-band top, and states are counted down to −12 eV, or −17 for As 4s. A shell may have gaps between its marks, so its centre is a mean and needn't be a level. Weight in a distant band can pull a mark far out, and the centre too.", "The shares of the highest filled and the lowest empty state are means over any states that are degenerate with them. Those within 0.3 eV can differ, since a flatter band nearby can outweigh that state.", "The rest of the states lies in shells that aren't named, such as most elements' outer s, or in no orbital, as between the atoms."], "caution": "The crystal's structure or ground state is in some doubt; see the notes after the results.", "values": {"filled_shells": {"As 4s": {"electrons_per_atom": 0.7, "centre_eV": -11.31, "lower_mark_eV": -12.4, "upper_mark_eV": -7.8}, "As 4p": {"electrons_per_atom": 1.0, "centre_eV": -7.34, "lower_mark_eV": -8.5, "upper_mark_eV": -5.2}, "N 2p": {"electrons_per_atom": 3.5, "centre_eV": -4.0, "lower_mark_eV": -8.5, "upper_mark_eV": -1.3}, "S 3p": {"electrons_per_atom": 2.9, "centre_eV": -4.14, "lower_mark_eV": -8.0, "upper_mark_eV": -0.7}, "F 2p": {"electrons_per_atom": 5.6, "centre_eV": -4.45, "lower_mark_eV": -7.3, "upper_mark_eV": -3.1}}, "shares_within_0.3_eV_of_the_valence_band_top_percent": {"S 3p": 49, "N 2p": 40, "F 2p": 3, "As 4s": 2, "As 4p": 1, "the rest": 5}, "shares_within_0.3_eV_of_the_conduction_band_bottom_percent": {"S 3p": 55, "N 2p": 39, "F 2p": 1, "the rest": 5}, "shares_of_the_highest_filled_state_percent": {"S 3p": 48, "N 2p": 41, "F 2p": 3, "As 4s": 1, "As 4p": 1, "the rest": 5}, "shares_of_the_lowest_empty_state_percent": {"S 3p": 54, "N 2p": 41, "the rest": 5}}, "structure": {"cell": {"a": 5.467, "b": 10.859, "c": 7.643, "beta": 108.75}, "sites": [["As", "2e", 0.139, 0.25, 0.1449], ["N", "2e", 0.284, 0.25, 0.945], ["N", "2e", 0.7216, 0.25, 0.622], ["N", "4f", 0.087, 0.0733, 0.6967], ["S", "4f", 0.1954, 0.6138, 0.4037], ["S", "4f", 0.3421, 0.1205, 0.8487], ["F", "2e", 0.0182, 0.25, 0.3283], ["F", "4f", 0.0819, 0.6365, 0.9684], ["F", "4f", 0.3601, 0.1351, 0.2519]], "relaxed_in": "r²SCAN+rVV10", "starting_structure": "a measured one from the Crystallography Open Database"}, "ground_state": {"method": "r²SCAN+rVV10", "program": "our DFT code", "energy_above_hull_meV_per_atom": 271, "magnetic_order": "none"}, "notes_on_the_results": {"notes": ["The remaining notes are on the crystal's structure and ground state.", "In our tests on crystals of molecules, so narrow a gap in r²SCAN+rVV10 was typically 25 to 40% narrower than HSE06's, which may itself be too narrow."]}, "run_times": {"this_property": ["Our DFT code, r²SCAN+rVV10 single point with density of states (28 atoms, 60 k-points, 440-point k-mesh for the density of states): 94 s on 16 vCPUs (Intel Xeon)."]}}